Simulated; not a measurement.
{"series": "Knocking atoms off bare W(110), then modified (added Cl: 12 in the cell, or 14.2 per nm²), along the normal", "what_changes": "the kicked atoms", "about": "These values are gathered from the members' own records, and the series may have further members that aren't given here. A pair of members is compared in the methods that have both. The methods disagree on it if two put it in opposite orders, each by more than any stated margin, and it's otherwise too close to tell if one is within that margin. Signs are counted likewise. A percentage is null where the mean size is within the margin. Agreement between methods doesn't show that they're right.", "quantities": [{"quantity": "the least kick that takes it off, in eV", "methods_and_checks": ["Molecular dynamics in r²SCAN in VASP, on few k-points, with each threshold found to within 3%. Where surfaces are compared, each has one site, chosen for its few bonds to the host, and beside a foreign atom if any is. It needn't be the easiest site. A group's atoms all get the same velocity, and the threshold for a recoil of just one of them could be quite different. A sample was searched again in other functionals. Three thresholds in r²SCAN were checked against electron-beam damage. A threshold's largest part is the energy to free an atom, which was checked by 24 elements' cohesive energies, without zero-point or spin–orbit terms. In r²SCAN those are a mean of 0.36 eV (6%) off, and the differences between elements 0.51 eV (25%), of which 94% have the right sign. The three thresholds meet the marks that were set beforehand, but those differences miss theirs, of 20%, so a comparison between elemental solids is rough."], "members": [{"member": "Cl from atom 71, with 1 bond to W", "r²SCAN": 4.52}, {"member": "WCl from atom 49, with 13 bonds to Cl and W", "note": "The search was stopped unfinished, for want of computing time. A kick of 11.79 eV took the W off, as WCl₃. The threshold may be much lower. It probably has to squeeze past another atom."}, {"member": "WCl₄ from atom 50, with 2 bonds to Cl", "note": "Its own record lists doubts.", "r²SCAN": 0.757}]}, {"quantity": "the frozen removal energy, in eV", "methods_and_checks": ["In VASP, on few k-points. The energy to take the kicked atoms far away with every atom frozen, theirs and the slab's, as single points on the r²SCAN structure. The slab and the free atoms are each neutral, and each the lowest that a few starting spins led to. The other methods start from r²SCAN's electronic states, and only rVV10 has long-range dispersion. Nothing relaxes, so it's more than a desorption energy. It can't be measured."], "members": [{"member": "Cl from atom 71, with 1 bond to W", "r²SCAN": 4.0, "r²SCAN+rVV10": 4.1, "PBEsol": 4.46, "RPBE": 3.79}, {"member": "WCl from atom 49, with 13 bonds to Cl and W", "r²SCAN": 9.51, "r²SCAN+rVV10": 10.17, "PBEsol": 10.9, "RPBE": 8.23}, {"member": "WCl₄ from atom 50, with 2 bonds to Cl", "note": "Its own record lists doubts.", "r²SCAN": 1.96, "r²SCAN+rVV10": 2.49, "PBEsol": 2.32, "RPBE": 1.12}], "agreement": {"margin": 0.1, "all methods": {"on_each_member's_sign": {"agree": 3, "disagree": 0}, "on_each_pair's_order": {"agree": 3, "disagree": 0}}, "r²SCAN+rVV10 against r²SCAN": {"on_each_member's_sign": {"agree": 3, "disagree": 0}, "on_each_pair's_order": {"agree": 3, "disagree": 0}, "mean_difference": 0.43, "mean_absolute_difference_as_percent_of_the_mean_size": 8.3, "mean_absolute_difference_in_changes_between_members_as_percent_of_their_mean_size": 7.4}, "PBEsol against r²SCAN": {"on_each_member's_sign": {"agree": 3, "disagree": 0}, "on_each_pair's_order": {"agree": 3, "disagree": 0}, "mean_difference": 0.737, "mean_absolute_difference_as_percent_of_the_mean_size": 14.3, "mean_absolute_difference_in_changes_between_members_as_percent_of_their_mean_size": 13.6}, "RPBE against r²SCAN": {"on_each_member's_sign": {"agree": 3, "disagree": 0}, "on_each_pair's_order": {"agree": 3, "disagree": 0}, "mean_difference": -0.777, "mean_absolute_difference_as_percent_of_the_mean_size": 15.1, "mean_absolute_difference_in_changes_between_members_as_percent_of_their_mean_size": 14.2}}}]}